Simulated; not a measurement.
{"formula": "Co2IrAl4", "space_group": "R-3m", "property": "electric field gradients and quadrupole couplings", "method": {"name": "r²SCAN", "program": "dft", "known_error": "These runs use the DFT code's usual PAW data, as the ground state did."}, "notes": ["The gradients are for atoms at rest. Vzz is the tensor's principal value of largest size. A coupling is the size of eQVzz/h, for the isotope's tabulated quadrupole moment Q (Stone, IAEA, INDC(NDS)-0833, 2021). A site's number counts its element's sites in the structure's order.", "Spin–orbit coupling is left out, which can move the gradients at and beside Ir. In our tests it moved some heavy elements' by next to nothing, and Bi's in Bi₂Se₃ by over half.", "The gradients are those of the magnetic state, whose order, uneven filling of the orbitals or slight distortion can give a site a gradient or an asymmetry that the structure's symmetry forbids. Where it makes a site's atoms differ, the largest is given. An NQR line leaves out the hyperfine field of that order, which would split it.", "The remaining notes are on the crystal's structure and ground state.", "r²SCAN puts the magnetic metals Cr, Fe and Co too low in energy beside many of their compounds, so one that has been made can seem unstable, most of all where that element is among its competing phases."], "caution": "Some of these results are doubtful; see the notes after them.", "structure": {"cell": {"a": 4.085, "c": 19.48}, "sites": [["Co", "6c", 0, 0, 0.2537], ["Ir", "3a", 0, 0, 0], ["Al", "6c", 0, 0, 0.1307], ["Al", "6c", 0, 0, 0.3836]], "relaxed_in": "r²SCAN", "starting_structure": "a calculated one from the Alexandria database"}, "values": {"sites": {"Co": {"Vzz_1e21_V_per_m2": 0.63, "asymmetry": 0.6, "isotope": "59Co", "quadrupole_coupling_size_MHz": 6.36, "highest_NQR_line_MHz": 1.31}, "Ir": {"Vzz_1e21_V_per_m2": 1.99, "asymmetry": 0.06, "Vzz_axis": "along c (towards a neighbouring Al)", "isotope": "191Ir", "quadrupole_coupling_size_MHz": 39.2, "highest_NQR_line_MHz": 19.6}, "Al1": {"Vzz_1e21_V_per_m2": -2.87, "asymmetry": 0.02, "isotope": "27Al", "quadrupole_coupling_size_MHz": 10.2, "highest_NQR_line_MHz": 3.05}, "Al2": {"Vzz_1e21_V_per_m2": 2.62, "asymmetry": 0.0, "isotope": "27Al", "quadrupole_coupling_size_MHz": 9.29, "highest_NQR_line_MHz": 2.79}}}, "ground_state": {"method": "r²SCAN", "program": "dft", "energy_above_hull_meV_per_atom": 136, "magnetic_order": "antiferromagnetic", "kind_of_order_is_decided_in_this_method": false}, "notes_on_the_results": {"notes": ["At Ir, a coarser mesh of k-points changes the gradient by 6%.", "By Löwdin's projections in the DFT code, Ir's d orbitals hold 8.20 electrons, and dxy + dx²−y² − (dxz + dyz)/2 − dz² is +0.04, with z along the axis of Vzz. These counts move charge from anions to cations, so they compare only between sites with like neighbours, and to about 0.03 electron. A positive imbalance makes Vzz more positive, but uneven p orbitals, which aren't counted, often outweigh it.", "The gradient at Ir is less sure than the known error says.", "At Co, Al1 and Al2, a coarser mesh of k-points may change the gradient by up to a quarter, or by 0.04 × 10²¹ V/m² where it is small.", "The remaining notes are on the crystal's structure and ground state.", "The magnetic order is undecided, since the lowest states are too close to rank with confidence. DFT often gives a metal weak moments that the real one lacks, so this one's may not be real."]}, "run_times": {"this_property": ["r²SCAN single point with electric field gradients (14 atoms, 1,008 k-points, spin-polarised): 3.8 min on 16 vCPUs (Intel Xeon).", "r²SCAN single point with electric field gradients on a coarser k-mesh as a check (14 atoms, 432 k-points, spin-polarised): 30 s on 16 vCPUs (Intel Xeon).", "r²SCAN single point (14 atoms, 432 k-points, spin-polarised): 39 s on 16 vCPUs (Intel Xeon).", "Together these used 79 vCPU-minutes."]}}